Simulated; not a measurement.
{"material": "amorphous SiO₂/largely crystalline HfO₂ with an oxide layer of Al, at 10.9×10¹⁴ cations/cm²", "family": "thinner and thicker dipole layers between amorphous silica and largely crystalline hafnia", "design": {"dopant": "Al", "codopant": null, "share": 50, "cations": 12}, "added_cations_1e14_per_cm2": {"Al": 10.88}, "method": "Learned potentials made this structure. NEP89 quenched the two films, and PET-MAD relaxed them, and then, with every mass set to 25 u, melted the middle of the stack at 5000 K, held it at 3200 K for 4.5 ps, cooled it to 1400 K in 9 ps and then to 100 K, and relaxed it. r²SCAN at 500 eV (PAW, Γ point, dipole correction) then relaxed it for up to 12 steps, towards 0.12 eV/Å. Atoms tagged 0 stayed where the potentials put them, and those tagged 2 moved as one body. The undoped stacks' and crystalline oxides' values were calculated beforehand in the DFT code, with the same PAW files. A threshold shift is the vacuum step of a blank, which is the same stack with a layer of HfO₂, less this stack's. The blank's layer has as many cations as this one. What HSE06 adds to the blank is taken from a blank with eight. No cell was tested for whether bonds still join the silica to the hafnia.", "check_against_measurements": "At this dose the method failed its check. With La, Al and Y, mean shifts from the blank were 0.37 V off, where predicting no shift gives 0.29, though the three came out in the measured order. From the stack with no layer, which wasn't the check's zero, they were 0.20 V off. The measured values were interpolated or scaled from other doses, and the other elements and quantities are unchecked at this one. Measured with Al alone, in other stacks: +40 mV for each 10¹⁴/cm² (Suarez-Segovia et al., IEEE Electron Device Letters), and +0.12 V for 0.56 nm of its oxide (Zheng et al., IEEE Transactions on Electron Devices, 2022).", "limits": "There is no silicon channel, gate metal or fixed charge, and the layer was put at the interface by hand. The potentials have no explicit long-range electrostatics. PET-MAD's energies favour large dipoles more than r²SCAN's do, so it probably exaggerates differences between layers. The slab's free faces can set its gap. The melt's height is fixed by an assumed volume for each oxide, which the added thickness mostly repeats.", "note": "This is one small glass. Its step scatters from glass to glass by 0.6 to 1.2 V, depending on the layer, so only the mean of many is a prediction. A state's shares are as the DFT code divides it among the atoms, and another division would give other shares.", "zero_of_the_shifts": "The blank only adds HfO₂ to HfO₂, which should shift nothing, yet its vacuum step lies 0.41 ± 0.05 V from that of the stack with no layer, for an unknown cause. So the zero of these shifts is unsure by about that much, and those from the blank were mostly more negative than the measured ones.", "threshold_shift_of_all_cells_V": {"mean": 0.295, "standard_error": 0.088, "cells": 125, "mean_from_the_stack_with_no_layer": 0.718}, "r2SCAN": {"vacuum_step_hafnia_less_silica_eV": -3.064, "slab_gap_eV": 3.498, "highest_filled_state_shares": {"O": 0.96, "Si": 0.03, "Hf": 0.0, "Al": 0.0}, "lowest_empty_state_shares": {"O": 0.4, "Si": 0.0, "Hf": 0.6, "Al": 0.0}, "threshold_shift_V": 1.594, "largest_force_left_eV_per_angstrom": 0.067, "dopants": {"Al": {"effective_coordination_number": 4.02, "oxygen_bond_angstrom": 1.781, "share_of_its_oxygens_on_Si": 0.3, "share_of_its_oxygens_on_Hf": 0.52}}, "Si_O_Si_bridges": 43, "oxygens_on_one_Si": 10, "O_O_bonds": 0}, "structure_from_the_learned_potentials": {"cell_angstrom": [10.5, 10.5, 29.0], "elements": "O O O O O Si Si O Si Si Si O Si Si O O O Si O Si Si O O Si Si Si O O O O O Si O O O O O O O O Si O O O Si O O O O O O O O Si O O O Si Si O Si Si Si O Si O Si O O O O O Hf O O O Hf O Hf O O O O O O O Hf O O O Hf Hf O O O O Hf O O O O O O Hf Hf O Hf O Hf O O Hf O O Hf Hf O O Hf O Hf O Hf O Hf O Hf O O Hf O Hf O O Hf O O O O O O O Hf Hf O O O Al O O Al Al O O Al O Al Al O Al Al Al O O O O Al Al O Al O O O O", "tags": "101011000000111100101101001100010011001110100001010111001011010010110110211222221212112212212221212111111112222111222112211211122212121221211211111111111111111111111111111111", "positions_angstrom": [[1.665, 2.186, 13.333], [6.463, 9.793, 5.015], [0.824, 4.429, 14.614], [7.145, 3.904, 5.396], [8.35, 5.937, 11.945], [9.348, 0.784, 8.781], [5.062, 9.721, 5.853], [4.737, 3.018, 5.939], [2.286, 0.317, 5.933], [1.471, 7.931, 7.202], [6.609, 5.971, 8.288], [3.157, 4.156, 7.669], [2.193, 5.708, 11.578], [2.018, 3.661, 13.846], [1.24, 8.165, 8.814], [3.024, 7.003, 12.045], [5.326, 6.929, 7.914], [5.747, 4.28, 6.131], [2.352, 9.581, 13.411], [3.699, 2.698, 7.129], [0.148, 8.58, 9.948], [6.753, 3.821, 11.755], [3.79, 0.089, 5.297], [6.843, 5.444, 11.483], [8.681, 3.822, 5.964], [6.807, 9.943, 8.282], [9.938, 9.99, 9.568], [5.015, 9.149, 11.933], [4.597, 8.189, 5.743], [6.177, 4.528, 7.682], [0.676, 4.201, 8.308], [3.817, 1.944, 9.81], [8.748, 3.639, 7.584], [8.982, 10.395, 5.076], [2.582, 4.518, 12.616], [6.734, 5.826, 9.881], [1.889, 9.407, 6.644], [8.011, 6.479, 7.567], [9.772, 2.173, 9.499], [7.729, 0.739, 8.682], [2.154, 4.089, 8.959], [4.516, 2.015, 8.348], [5.118, 2.386, 13.35], [9.978, 0.842, 7.292], [9.97, 1.032, 5.676], [5.452, 10.163, 7.392], [8.366, 7.775, 5.253], [2.325, 2.594, 9.627], [2.732, 6.909, 6.949], [0.8, 8.694, 11.442], [0.962, 0.732, 5.068], [4.544, 2.944, 10.835], [3.977, 0.41, 10.306], [0.945, 8.718, 13.041], [9.45, 2.54, 5.317], [2.49, 1.681, 6.806], [9.57, 7.37, 10.064], [7.912, 9.303, 5.594], [5.393, 10.251, 10.869], [6.253, 9.442, 9.71], [9.066, 6.73, 6.308], [9.602, 5.981, 10.922], [4.341, 6.862, 6.604], [4.889, 5.607, 5.699], [5.723, 2.56, 11.884], [9.337, 5.275, 5.626], [9.744, 3.659, 8.848], [0.852, 0.568, 15.609], [0.046, 7.358, 6.638], [2.493, 5.239, 10.04], [9.319, 4.705, 9.973], [7.828, 9.237, 7.228], [9.559, 9.406, 22.445], [1.452, 2.481, 19.971], [6.116, 7.675, 18.521], [0.172, 0.656, 22.166], [6.89, 7.656, 23.536], [5.739, 2.406, 23.975], [4.3, 2.404, 22.456], [2.931, 9.398, 23.918], [9.14, 9.421, 20.217], [0.487, 5.907, 23.981], [0.844, 0.567, 18.261], [5.74, 5.91, 23.975], [5.683, 2.042, 16.078], [9.32, 2.298, 20.204], [6.891, 4.157, 23.541], [2.93, 5.901, 23.929], [3.884, 9.463, 20.324], [0.172, 4.154, 22.169], [9.556, 2.406, 22.448], [2.327, 7.731, 19.966], [2.894, 0.655, 21.97], [5.42, 4.154, 22.159], [2.931, 2.397, 23.934], [1.886, 2.46, 17.093], [9.558, 5.906, 22.444], [3.99, 2.43, 20.144], [0.487, 2.404, 23.985], [1.099, 4.366, 18.196], [9.131, 4.098, 18.315], [1.301, 9.477, 20.135], [6.143, 3.99, 18.503], [6.954, 0.682, 16.56], [10.342, 5.93, 18.56], [5.789, 9.494, 16.563], [10.244, 9.384, 18.522], [5.421, 7.652, 22.15], [4.302, 5.902, 22.455], [2.897, 7.642, 21.97], [8.178, 2.41, 23.913], [7.629, 7.666, 19.914], [6.248, 1.058, 11.412], [4.02, 5.799, 20.29], [1.639, 7.652, 23.555], [1.638, 4.151, 23.561], [8.147, 4.156, 21.956], [3.593, 7.663, 18.428], [5.176, 5.84, 18.57], [8.147, 0.66, 21.956], [6.888, 0.657, 23.539], [9.225, 5.912, 20.276], [2.446, 0.63, 19.865], [8.178, 9.407, 23.906], [2.58, 4.257, 19.835], [6.767, 2.432, 20.351], [7.744, 0.692, 19.908], [2.895, 4.144, 21.977], [0.488, 9.404, 23.982], [4.304, 9.403, 22.447], [6.603, 9.481, 20.068], [1.64, 0.652, 23.557], [8.609, 0.644, 18.073], [0.175, 7.657, 22.161], [7.831, 4.143, 19.861], [5.74, 9.406, 23.969], [8.179, 5.91, 23.908], [10.005, 6.231, 16.405], [8.149, 7.654, 21.954], [6.714, 5.852, 20.048], [5.994, 0.886, 18.545], [5.418, 0.656, 22.154], [0.08, 2.552, 18.494], [5.058, 9.422, 18.633], [4.735, 8.18, 14.299], [3.194, 3.537, 15.083], [9.729, 9.077, 16.461], [5.838, 7.829, 15.686], [0.556, 5.87, 11.638], [3.608, 4.492, 18.066], [2.209, 0.736, 16.778], [4.438, 2.218, 14.889], [7.472, 7.468, 15.501], [2.166, 5.928, 16.227], [3.557, 9.423, 14.729], [3.371, 0.712, 15.127], [8.849, 7.542, 16.448], [5.448, 2.491, 19.151], [5.747, 6.268, 12.297], [4.639, 7.567, 12.519], [3.186, 7.259, 16.722], [2.423, 4.138, 16.725], [0.748, 7.441, 13.995], [3.39, 0.258, 18.105], [8.801, 7.565, 18.27], [10.483, 9.978, 13.57], [0.732, 6.095, 15.137], [1.564, 0.631, 13.991], [8.31, 0.633, 15.195], [9.807, 10.3, 15.204], [4.855, 6.609, 16.541], [1.402, 5.914, 20.104], [2.753, 8.82, 16.129], [0.883, 7.716, 18.413]]}, "structure_after_r2SCAN": {"cell_angstrom": [10.5, 10.5, 29.0], "elements": "O O O O O Si Si O Si Si Si O Si Si O O O Si O Si Si O O Si Si Si O O O O O Si O O O O O O O O Si O O O Si O O O O O O O O Si O O O Si Si O Si Si Si O Si O Si O O O O O Hf O O O Hf O Hf O O O O O O O Hf O O O Hf Hf O O O O Hf O O O O O O Hf Hf O Hf O Hf O O Hf O O Hf Hf O O Hf O Hf O Hf O Hf O Hf O O Hf O Hf O O Hf O O O O O O O Hf Hf O O O Al O O Al Al O O Al O Al Al O Al Al Al O O O O Al Al O Al O O O O", "tags": "101011000000111100101101001100010011001110100001010111001011010010110110211222221212112212212221212111111112222111222112211211122212121221211211111111111111111111111111111111", "positions_angstrom": [[1.608, 2.232, 13.198], [6.463, 9.793, 5.015], [0.749, 4.444, 14.511], [7.145, 3.904, 5.396], [8.368, 5.981, 11.939], [9.321, 0.795, 8.762], [5.062, 9.721, 5.853], [4.737, 3.018, 5.939], [2.286, 0.317, 5.933], [1.471, 7.931, 7.202], [6.609, 5.971, 8.288], [3.157, 4.156, 7.669], [2.195, 5.765, 11.509], [1.956, 3.7, 13.733], [1.239, 8.174, 8.806], [3.026, 7.062, 11.969], [5.326, 6.929, 7.914], [5.747, 4.28, 6.131], [2.256, 9.629, 13.316], [3.699, 2.698, 7.129], [0.104, 8.58, 9.885], [6.788, 3.87, 11.795], [3.79, 0.089, 5.297], [6.859, 5.486, 11.486], [8.681, 3.822, 5.964], [6.807, 9.943, 8.282], [9.878, 9.98, 9.537], [5.06, 9.212, 11.958], [4.597, 8.189, 5.743], [6.177, 4.528, 7.682], [0.676, 4.201, 8.308], [3.845, 1.986, 9.815], [8.748, 3.639, 7.584], [8.982, 10.395, 5.076], [2.58, 4.582, 12.559], [6.737, 5.838, 9.885], [1.889, 9.407, 6.644], [8.011, 6.479, 7.567], [9.773, 2.167, 9.498], [7.703, 0.767, 8.657], [2.156, 4.102, 8.947], [4.516, 2.015, 8.348], [5.097, 2.407, 13.302], [9.978, 0.842, 7.292], [9.97, 1.032, 5.676], [5.452, 10.163, 7.392], [8.366, 7.775, 5.253], [2.348, 2.632, 9.664], [2.732, 6.909, 6.949], [0.767, 8.704, 11.367], [0.962, 0.732, 5.068], [4.609, 3.005, 10.795], [4.013, 0.465, 10.348], [0.86, 8.752, 12.954], [9.45, 2.54, 5.317], [2.49, 1.681, 6.806], [9.547, 7.358, 10.008], [7.912, 9.303, 5.594], [5.436, 10.304, 10.875], [6.271, 9.465, 9.725], [9.066, 6.73, 6.308], [9.597, 5.987, 10.885], [4.341, 6.862, 6.604], [4.889, 5.607, 5.699], [5.762, 2.605, 11.86], [9.337, 5.275, 5.626], [9.745, 3.651, 8.843], [0.722, 0.633, 15.461], [0.046, 7.358, 6.638], [2.501, 5.29, 9.985], [9.311, 4.685, 9.982], [7.828, 9.237, 7.228], [9.352, 9.443, 22.299], [1.281, 2.522, 19.835], [5.964, 7.707, 18.389], [-0.036, 0.693, 22.019], [6.683, 7.693, 23.39], [5.532, 2.443, 23.829], [4.092, 2.441, 22.31], [2.724, 9.435, 23.772], [8.972, 9.455, 20.084], [0.28, 5.944, 23.835], [0.692, 0.606, 18.119], [5.532, 5.946, 23.829], [5.563, 2.087, 16.029], [9.142, 2.33, 20.06], [6.684, 4.194, 23.395], [2.722, 5.938, 23.783], [3.707, 9.492, 20.181], [-0.035, 4.191, 22.022], [9.349, 2.443, 22.302], [2.164, 7.754, 19.804], [2.687, 0.692, 21.824], [5.212, 4.191, 22.013], [2.723, 2.434, 23.788], [1.749, 2.495, 16.974], [9.35, 5.943, 22.298], [3.826, 2.464, 20.002], [0.28, 2.44, 23.839], [0.955, 4.406, 18.038], [8.985, 4.134, 18.187], [1.134, 9.51, 19.985], [5.997, 4.017, 18.368], [6.833, 0.705, 16.434], [10.187, 5.959, 18.422], [5.669, 9.519, 16.447], [10.096, 9.421, 18.392], [5.214, 7.689, 22.004], [4.095, 5.939, 22.309], [2.69, 7.679, 21.823], [7.971, 2.447, 23.767], [7.471, 7.695, 19.756], [6.305, 1.108, 11.405], [3.834, 5.847, 20.151], [1.432, 7.688, 23.408], [1.43, 4.188, 23.415], [7.94, 4.193, 21.81], [3.441, 7.678, 18.277], [5.021, 5.868, 18.435], [7.94, 0.697, 21.81], [6.681, 0.694, 23.392], [9.044, 5.962, 20.134], [2.275, 0.663, 19.71], [7.971, 9.444, 23.76], [2.414, 4.289, 19.68], [6.589, 2.466, 20.22], [7.573, 0.728, 19.764], [2.687, 4.181, 21.831], [0.281, 9.441, 23.836], [4.097, 9.44, 22.301], [6.435, 9.51, 19.942], [1.432, 0.689, 23.41], [8.452, 0.653, 17.928], [-0.032, 7.694, 22.014], [7.661, 4.169, 19.709], [5.532, 9.443, 23.822], [7.972, 5.947, 23.762], [9.888, 6.252, 16.275], [7.942, 7.691, 21.807], [6.542, 5.883, 19.91], [5.838, 0.908, 18.429], [5.21, 0.693, 22.008], [-0.052, 2.589, 18.334], [4.908, 9.456, 18.502], [4.62, 8.205, 14.228], [3.11, 3.568, 14.988], [9.648, 9.111, 16.321], [5.739, 7.854, 15.577], [0.558, 5.899, 11.593], [3.466, 4.512, 17.934], [2.086, 0.777, 16.623], [4.354, 2.26, 14.804], [7.371, 7.517, 15.368], [2.053, 5.963, 16.107], [3.463, 9.476, 14.617], [3.268, 0.762, 15.026], [8.758, 7.584, 16.292], [5.286, 2.518, 19.002], [5.761, 6.317, 12.297], [4.635, 7.611, 12.452], [3.079, 7.299, 16.554], [2.288, 4.169, 16.579], [0.65, 7.485, 13.917], [3.24, 0.29, 17.97], [8.656, 7.609, 18.112], [10.38, 10.016, 13.436], [0.624, 6.114, 15.014], [1.444, 0.677, 13.844], [8.163, 0.609, 15.058], [9.691, 10.332, 15.056], [4.743, 6.631, 16.416], [1.224, 5.937, 19.958], [2.645, 8.875, 16.01], [0.728, 7.748, 18.282]]}, "run_times": ["melt and quench of 2 cells with the learned potential PET-MAD, 64 runs (174 atoms): 3,056 to 6,190 s each on 4 vCPUs (AMD EPYC).", "r²SCAN relaxation, 128 runs (174 atoms): 103 to 1,002 s each on 16 vCPUs (AMD EPYC, Intel Xeon).", "HSE06 single point, 4 runs (174 atoms): 357 to 930 s each on 16 vCPUs (AMD EPYC, Intel Xeon)."]}